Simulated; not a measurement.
{"material": "amorphous Y₀.₉Hf₀.₁O₁.₅₅ on Ge", "family": "amorphous oxides melted in DFT on cubic channels", "design": {"channel": "Ge", "host": "Y", "guest": "Hf", "share": 0.1, "nitrogen": 0}, "what": "one periodic stack of amorphous Y₀.₉Hf₀.₁O₁.₅₅ and Ge(001), with two interfaces", "formula": "Hf5Y42Ge88O89", "method": "A stack is periodic, with two abrupt interfaces on Ge(001), and has no native oxide, interlayer, hydrogen or fixed charge. The insulator has just enough extra anions to take the electrons of the faces' cut bonds. The insulator was first melted and quenched between the faces by the learned potential PET-MAD. It was melted again by Langevin dynamics in r²SCAN (420 eV, Γ point, steps of 3 fs, every mass set to 25 u), for 3.6 ps at 4500 K, and cooled over 8.1 ps. The channel was held as the potential had left it, and its outer three planes were freed below 1100 K. Then r²SCAN relaxed it for up to about eight steps at one k-point, with the channel's inner planes held, and lined up the two sides by the potentials at their atoms. The insulator's edges are medians over 6 cells of the glass alone, which PET-MAD quenched and r²SCAN relaxed. They are from PBE0 with 1/ε∞ of exact exchange, in one snapshot of PET-MAD's zero-point and 300 K vibrations. The channel's edges are HSE06's at r²SCAN's lattice, with the valence edge raised as spin–orbit coupling raises r²SCAN's. The code is our DFT code, but for the channel's lattice and spin–orbit shift and the glass's ε∞, which are VASP's.", "check_against_measurements": {"summary": "This method failed its check, on eight pairs whose measured values were already known, all by internal photoemission in one group. The insulator's conduction edge over the channel's valence edge was 0.46 eV off about its mean miss (root mean square), where 0.35 was asked. The same stacks gave about 0.6 without the DFT melt, and one value for every pair would give 0.22. The edge lay 0.4 eV too low on silicon, on average, with ZrO₂'s 0.9 eV too low, and 0.4 eV too high on Ge and GaAs. Barriers for holes weren't scored. The channel's gap, which the barrier for electrons subtracts, is unchecked, as are the density, the permittivity and the bonds.", "properties": {}}, "caveats": ["The channel's faces keep much of the shape that the potential gave them. In trials, about three quarters of silicon's bonds to the insulator outlasted the DFT melt, and a third of Ge's and GaAs's. A silica-rich glass may melt only in part, as half or more of a silica layer's bonds outlasted it too.", "A stack has a gap if r²SCAN gives it over 0.3 eV at its one k-point. The others are averaged in, and the mean is unsound if they are the majority.", "By our own rule, a cell is partly crystallised if its cations' strongest Bragg peak is over half a perfect crystal's. Glassy ones have 0.15 to 0.4 of it, and some lie between.", "The hybrid's gaps of these glasses can miss those of real films by about 2 eV either way. Silica's is 9.9 eV against a measured 8.9 (Afanas'ev and Stesmans, 2000)."], "this_stack": {"electron_barrier_ev": 2.585, "hole_barrier_ev": 2.543, "r2scan_gap_at_one_k_point_ev": 0.929}, "mean_of_all_stacks": {"electron_barrier_ev": 2.352, "hole_barrier_ev": 2.776, "percent_with_a_gap": 100.0}, "partly_crystallised": false, "strongest_bragg_peak_of_the_cations": 0.383, "mean_atom_of_the_channel_faces": {"bonds_to_insulator_anions": 1.938, "bonds_to_insulator_cations": 0.0, "bonds_along_the_face": 0.125, "share_with_under_four_bonds": 0.0}, "largest_force_left_ev_angstrom": 0.118, "without_the_dft_melt": {"electron_barrier_ev": 2.762, "hole_barrier_ev": 2.366}, "share_of_face_bonds_that_outlasted_the_dft_melt": 0.16, "share_of_insulator_bonds_that_outlasted_it": 0.16, "oxygen_oxygen_bonds": 0, "structure_from_learned_potential": {"lattice_angstrom": [[11.361, 0.0, 0.0], [0.0, 11.361, 0.0], [0.0, 0.0, 31.871]], "sites_fractional": [["Ge", 0.0439, 0.0229, 0.4471], ["Ge", 0.2443, 0.2494, 0.447], ["Ge", 0.0317, 0.5129, 0.4481], ["Ge", 0.2348, 0.7333, 0.4416], ["Ge", 0.5124, 0.0237, 0.4422], ["Ge", 0.722, 0.2277, 0.4426], ["Ge", 0.5169, 0.5358, 0.4578], ["Ge", 0.7437, 0.75, 0.4511], ["Ge", 0.1293, 0.3757, 0.3999], ["Ge", 0.3725, 0.1329, 0.4003], ["Ge", 0.1318, 0.8807, 0.3982], ["Ge", 0.3844, 0.6263, 0.4027], ["Ge", 0.6164, 0.3866, 0.4064], ["Ge", 0.8769, 0.1168, 0.4043], ["Ge", 0.6299, 0.8784, 0.4019], ["Ge", 0.8804, 0.6277, 0.4074], ["Ge", 0.9982, 0.2486, 0.3583], ["Ge", 0.2568, 0.0036, 0.3551], ["Ge", 0.9985, 0.7515, 0.358], ["Ge", 0.2558, 0.5023, 0.3573], ["Ge", 0.5, 0.2585, 0.3579], ["Ge", 0.7538, 0.9987, 0.3569], ["Ge", 0.5035, 0.7534, 0.3575], ["Ge", 0.752, 0.5024, 0.3605], ["Ge", 0.125, 0.125, 0.3119], ["Ge", 0.375, 0.375, 0.3119], ["Ge", 0.125, 0.625, 0.3119], ["Ge", 0.375, 0.875, 0.3119], ["Ge", 0.625, 0.125, 0.3119], ["Ge", 0.875, 0.375, 0.3119], ["Ge", 0.625, 0.625, 0.3119], ["Ge", 0.875, 0.875, 0.3119], ["Ge", 0.0, 0.0, 0.2673], ["Ge", 0.25, 0.25, 0.2673], ["Ge", 0.0, 0.5, 0.2673], ["Ge", 0.25, 0.75, 0.2673], ["Ge", 0.5, 0.0, 0.2673], ["Ge", 0.75, 0.25, 0.2673], ["Ge", 0.5, 0.5, 0.2673], ["Ge", 0.75, 0.75, 0.2673], ["Ge", 0.125, 0.375, 0.2228], ["Ge", 0.375, 0.125, 0.2228], ["Ge", 0.125, 0.875, 0.2228], ["Ge", 0.375, 0.625, 0.2228], ["Ge", 0.625, 0.375, 0.2228], ["Ge", 0.875, 0.125, 0.2228], ["Ge", 0.625, 0.875, 0.2228], ["Ge", 0.875, 0.625, 0.2228], ["Ge", 0.0, 0.25, 0.1782], ["Ge", 0.25, 0.0, 0.1782], ["Ge", 0.0, 0.75, 0.1782], ["Ge", 0.25, 0.5, 0.1782], ["Ge", 0.5, 0.25, 0.1782], ["Ge", 0.75, 0.0, 0.1782], ["Ge", 0.5, 0.75, 0.1782], ["Ge", 0.75, 0.5, 0.1782], ["Ge", 0.125, 0.125, 0.1337], ["Ge", 0.375, 0.375, 0.1337], ["Ge", 0.125, 0.625, 0.1337], ["Ge", 0.375, 0.875, 0.1337], ["Ge", 0.625, 0.125, 0.1337], ["Ge", 0.875, 0.375, 0.1337], ["Ge", 0.625, 0.625, 0.1337], ["Ge", 0.875, 0.875, 0.1337], ["Ge", 0.9985, 0.0026, 0.0914], ["Ge", 0.2506, 0.2499, 0.0893], ["Ge", 0.0002, 0.4968, 0.0869], ["Ge", 0.2502, 0.7524, 0.086], ["Ge", 0.4969, 0.0045, 0.0866], ["Ge", 0.7465, 0.2528, 0.0875], ["Ge", 0.4887, 0.5129, 0.0872], ["Ge", 0.7538, 0.7452, 0.0878], ["Ge", 0.1379, 0.3787, 0.0432], ["Ge", 0.362, 0.1255, 0.0413], ["Ge", 0.1238, 0.8869, 0.0459], ["Ge", 0.3721, 0.641, 0.034], ["Ge", 0.6148, 0.3852, 0.046], ["Ge", 0.8789, 0.1239, 0.0459], ["Ge", 0.6377, 0.8848, 0.0449], ["Ge", 0.8674, 0.6099, 0.04], ["Ge", 0.0115, 0.2447, 0.004], ["Ge", 0.2123, 0.0269, 0.9941], ["Ge", 0.9985, 0.7538, 0.0066], ["Ge", 0.2729, 0.4746, 0.9898], ["Ge", 0.4807, 0.2702, 0.0027], ["Ge", 0.7981, 0.9661, 0.9992], ["Ge", 0.5232, 0.7768, 0.9941], ["Ge", 0.6947, 0.5279, 0.9938], ["Y", 0.9479, 0.1399, 0.9122], ["Y", 0.2598, 0.6088, 0.5366], ["O", 0.5552, 0.1656, 0.8662], ["O", 0.8391, 0.6145, 0.5616], ["O", 0.0488, 0.2503, 0.5739], ["O", 0.6182, 0.1245, 0.4669], ["Hf", 0.9157, 0.2898, 0.6183], ["Y", 0.1528, 0.2932, 0.749], ["O", 0.9937, 0.1724, 0.7527], ["O", 0.607, 0.6511, 0.9726], ["O", 0.5935, 0.7005, 0.5688], ["O", 0.8331, 0.3758, 0.6661], ["O", 0.0759, 0.94, 0.4926], ["O", 0.2866, 0.1009, 0.5372], ["Y", 0.542, 0.7202, 0.8963], ["O", 0.191, 0.8555, 0.7034], ["Y", 0.7063, 0.1687, 0.545], ["Y", 0.2317, 0.6789, 0.7231], ["O", 0.3998, 0.385, 0.975], ["O", 0.2375, 0.7492, 0.7901], ["O", 0.201, 0.4801, 0.941], ["Y", 0.2969, 0.9299, 0.7634], ["Y", 0.2459, 0.4833, 0.634], ["O", 0.6519, 0.8409, 0.7355], ["O", 0.7959, 0.0053, 0.9456], ["O", 0.0187, 0.4114, 0.7284], ["O", 0.7152, 0.3123, 0.7763], ["O", 0.0972, 0.0491, 0.8851], ["O", 0.3589, 0.1799, 0.6109], ["O", 0.9742, 0.1448, 0.6503], ["O", 0.3197, 0.3162, 0.4866], ["O", 0.6964, 0.4516, 0.9462], ["O", 0.898, 0.1007, 0.8334], ["O", 0.2756, 0.9704, 0.9498], ["Y", 0.142, 0.6402, 0.9054], ["O", 0.5909, 0.7351, 0.6636], ["Y", 0.7337, 0.2035, 0.8371], ["O", 0.015, 0.6731, 0.742], ["O", 0.5262, 0.8631, 0.9476], ["O", 0.4585, 0.2866, 0.7722], ["Y", 0.1686, 0.116, 0.5938], ["O", 0.3129, 0.7309, 0.8908], ["Y", 0.5659, 0.8405, 0.5253], ["O", 0.0027, 0.4514, 0.4985], ["Y", 0.8582, 0.3015, 0.7289], ["O", 0.2006, 0.0349, 0.6521], ["O", 0.3918, 0.8768, 0.56], ["O", 0.3975, 0.8893, 0.6458], ["Y", 0.6763, 0.4979, 0.5475], ["O", 0.0578, 0.7976, 0.8716], ["O", 0.0956, 0.1287, 0.9763], ["O", 0.5872, 0.3171, 0.5608], ["O", 0.4969, 0.7766, 0.8333], ["O", 0.7054, 0.3922, 0.8604], ["Y", 0.2225, 0.8229, 0.6323], ["O", 0.4326, 0.4302, 0.6171], ["O", 0.7815, 0.2847, 0.489], ["Y", 0.0448, 0.7742, 0.8013], ["Y", 0.6234, 0.4771, 0.8062], ["Y", 0.5427, 0.3669, 0.9037], ["O", 0.6309, 0.6484, 0.4727], ["O", 0.7648, 0.1343, 0.7144], ["Y", 0.0893, 0.1034, 0.8206], ["O", 0.8581, 0.8389, 0.793], ["O", 0.5881, 0.4725, 0.6994], ["Y", 0.4878, 0.6184, 0.6231], ["Y", 0.1849, 0.3679, 0.8758], ["O", 0.0803, 0.9504, 0.7779], ["Y", 0.8375, 0.7565, 0.7293], ["Y", 0.469, 0.0174, 0.6002], ["Y", 0.3875, 0.3207, 0.5554], ["O", 0.8531, 0.3705, 0.5617], ["O", 0.6612, 0.5206, 0.6121], ["Hf", 0.2641, 0.9361, 0.5239], ["O", 0.1082, 0.1658, 0.4645], ["Y", 0.3551, 0.6332, 0.8287], ["O", 0.4114, 0.7859, 0.7298], ["Y", 0.8015, 0.033, 0.6528], ["Y", 0.5945, 0.1584, 0.7437], ["Y", 0.8889, 0.7739, 0.9087], ["Y", 0.9817, 0.545, 0.6815], ["Y", 0.8579, 0.0231, 0.7688], ["O", 0.1432, 0.9237, 0.573], ["O", 0.4746, 0.5099, 0.5103], ["O", 0.9303, 0.5913, 0.9036], ["O", 0.3095, 0.6582, 0.6005], ["Y", 0.6647, 0.8339, 0.8089], ["O", 0.2009, 0.2664, 0.8151], ["O", 0.0675, 0.7356, 0.9586], ["O", 0.1506, 0.6096, 0.4619], ["O", 0.7748, 0.8313, 0.4972], ["Y", 0.9684, 0.2537, 0.514], ["O", 0.7162, 0.7913, 0.8779], ["Hf", 0.5232, 0.8909, 0.6915], ["O", 0.0845, 0.6561, 0.553], ["O", 0.9328, 0.2995, 0.9615], ["Y", 0.2338, 0.9163, 0.8867], ["O", 0.6046, 0.0061, 0.6526], ["O", 0.8852, 0.0853, 0.5321], ["O", 0.447, 0.5299, 0.772], ["O", 0.8424, 0.8855, 0.6033], ["O", 0.2771, 0.3373, 0.6967], ["O", 0.0017, 0.3033, 0.8795], ["O", 0.6935, 0.6355, 0.7774], ["O", 0.7574, 0.1977, 0.6128], ["Y", 0.0758, 0.0188, 0.7043], ["O", 0.5127, 0.5398, 0.8665], ["Y", 0.5553, 0.6504, 0.7278], ["Y", 0.6238, 0.0741, 0.9219], ["O", 0.0233, 0.4548, 0.6193], ["Y", 0.7516, 0.7135, 0.6154], ["O", 0.3693, 0.5618, 0.6901], ["O", 0.8983, 0.931, 0.7052], ["O", 0.8716, 0.8301, 0.984], ["O", 0.6749, 0.0429, 0.7954], ["O", 0.5106, 0.2573, 0.6891], ["Y", 0.3887, 0.1943, 0.8285], ["Hf", 0.9828, 0.5202, 0.561], ["Hf", 0.4367, 0.406, 0.7203], ["O", 0.3696, 0.3182, 0.8783], ["O", 0.2842, 0.7708, 0.4921], ["O", 0.4385, 0.9443, 0.4808], ["O", 0.2935, 0.0189, 0.8285], ["O", 0.1461, 0.6358, 0.6627], ["O", 0.4516, 0.0277, 0.7272], ["O", 0.8377, 0.6591, 0.6717], ["O", 0.2367, 0.4397, 0.5652], ["Y", 0.9295, 0.9036, 0.5429], ["O", 0.6086, 0.0061, 0.5544], ["O", 0.5491, 0.2122, 0.9578], ["Y", 0.8571, 0.4136, 0.9072], ["Y", 0.3433, 0.1492, 0.6825], ["Y", 0.6235, 0.3523, 0.64], ["O", 0.1911, 0.5386, 0.849], ["O", 0.7641, 0.1972, 0.9042], ["O", 0.2255, 0.1135, 0.7362]]}, "structure_after_r2scan_melt": {"lattice_angstrom": [[11.361, 0.0, 0.0], [0.0, 11.361, 0.0], [0.0, 0.0, 31.871]], "sites_fractional": [["Ge", 0.017, 0.0162, 0.4462], ["Ge", 0.2244, 0.2271, 0.4439], ["Ge", 0.0701, 0.4979, 0.4517], ["Ge", 0.2417, 0.7385, 0.4525], ["Ge", 0.5317, 0.0536, 0.4488], ["Ge", 0.6948, 0.2163, 0.4489], ["Ge", 0.5181, 0.5214, 0.4507], ["Ge", 0.7218, 0.7406, 0.4474], ["Ge", 0.1355, 0.3728, 0.3957], ["Ge", 0.3726, 0.1207, 0.4009], ["Ge", 0.1281, 0.8701, 0.4035], ["Ge", 0.3738, 0.6269, 0.4045], ["Ge", 0.6157, 0.3755, 0.4034], ["Ge", 0.8622, 0.1254, 0.4074], ["Ge", 0.6136, 0.8833, 0.406], ["Ge", 0.8608, 0.6345, 0.402], ["Ge", 0.994, 0.248, 0.358], ["Ge", 0.2499, 0.9933, 0.3573], ["Ge", 0.9992, 0.7526, 0.3579], ["Ge", 0.2578, 0.5062, 0.3562], ["Ge", 0.4933, 0.2512, 0.356], ["Ge", 0.7475, 0.9951, 0.3597], ["Ge", 0.4992, 0.7521, 0.3576], ["Ge", 0.7498, 0.4942, 0.3583], ["Ge", 0.125, 0.125, 0.3119], ["Ge", 0.375, 0.375, 0.3119], ["Ge", 0.125, 0.625, 0.3119], ["Ge", 0.375, 0.875, 0.3119], ["Ge", 0.625, 0.125, 0.3119], ["Ge", 0.875, 0.375, 0.3119], ["Ge", 0.625, 0.625, 0.3119], ["Ge", 0.875, 0.875, 0.3119], ["Ge", 0.0, 0.0, 0.2673], ["Ge", 0.25, 0.25, 0.2673], ["Ge", 0.0, 0.5, 0.2673], ["Ge", 0.25, 0.75, 0.2673], ["Ge", 0.5, 0.0, 0.2673], ["Ge", 0.75, 0.25, 0.2673], ["Ge", 0.5, 0.5, 0.2673], ["Ge", 0.75, 0.75, 0.2673], ["Ge", 0.125, 0.375, 0.2228], ["Ge", 0.375, 0.125, 0.2228], ["Ge", 0.125, 0.875, 0.2228], ["Ge", 0.375, 0.625, 0.2228], ["Ge", 0.625, 0.375, 0.2228], ["Ge", 0.875, 0.125, 0.2228], ["Ge", 0.625, 0.875, 0.2228], ["Ge", 0.875, 0.625, 0.2228], ["Ge", 0.0, 0.25, 0.1782], ["Ge", 0.25, 0.0, 0.1782], ["Ge", 0.0, 0.75, 0.1782], ["Ge", 0.25, 0.5, 0.1782], ["Ge", 0.5, 0.25, 0.1782], ["Ge", 0.75, 0.0, 0.1782], ["Ge", 0.5, 0.75, 0.1782], ["Ge", 0.75, 0.5, 0.1782], ["Ge", 0.125, 0.125, 0.1337], ["Ge", 0.375, 0.375, 0.1337], ["Ge", 0.125, 0.625, 0.1337], ["Ge", 0.375, 0.875, 0.1337], ["Ge", 0.625, 0.125, 0.1337], ["Ge", 0.875, 0.375, 0.1337], ["Ge", 0.625, 0.625, 0.1337], ["Ge", 0.875, 0.875, 0.1337], ["Ge", 0.999, 0.997, 0.0895], ["Ge", 0.2504, 0.2474, 0.0921], ["Ge", 0.9991, 0.4974, 0.0889], ["Ge", 0.2504, 0.7456, 0.0876], ["Ge", 0.4996, 0.9995, 0.0866], ["Ge", 0.753, 0.2453, 0.0866], ["Ge", 0.5032, 0.4964, 0.0904], ["Ge", 0.7405, 0.7595, 0.0873], ["Ge", 0.1227, 0.3631, 0.0467], ["Ge", 0.363, 0.1195, 0.046], ["Ge", 0.1251, 0.8727, 0.0437], ["Ge", 0.3685, 0.606, 0.0449], ["Ge", 0.6162, 0.3675, 0.0442], ["Ge", 0.8759, 0.1126, 0.0406], ["Ge", 0.6187, 0.879, 0.0344], ["Ge", 0.8664, 0.6252, 0.0465], ["Ge", 0.0251, 0.2209, 0.0011], ["Ge", 0.2318, 0.0109, 0.9976], ["Ge", 0.9824, 0.762, 0.0018], ["Ge", 0.2705, 0.4531, 0.9984], ["Ge", 0.4794, 0.2516, 0.0041], ["Ge", 0.7806, 0.9794, 0.9872], ["Ge", 0.4966, 0.7159, 0.0007], ["Ge", 0.7253, 0.5144, 0.0014], ["Y", 0.9883, 0.5605, 0.8237], ["Y", 0.0065, 0.5469, 0.5465], ["O", 0.9054, 0.2351, 0.6768], ["O", 0.9479, 0.4944, 0.6501], ["O", 0.4621, 0.011, 0.7006], ["O", 0.0074, 0.3462, 0.5786], ["Hf", 0.0935, 0.2538, 0.5336], ["Y", 0.9043, 0.8958, 0.7666], ["O", 0.9103, 0.0786, 0.8183], ["O", 0.3311, 0.7719, 0.854], ["O", 0.3493, 0.4698, 0.6292], ["O", 0.7033, 0.4926, 0.6825], ["O", 0.9278, 0.5583, 0.4454], ["O", 0.2113, 0.7215, 0.6702], ["Y", 0.9902, 0.4897, 0.9519], ["O", 0.1602, 0.4821, 0.6959], ["Y", 0.8865, 0.1837, 0.6109], ["Y", 0.2232, 0.4091, 0.7608], ["O", 0.3775, 0.352, 0.9779], ["O", 0.4367, 0.8411, 0.7755], ["O", 0.278, 0.6065, 0.7575], ["Y", 0.088, 0.1623, 0.7961], ["Y", 0.1487, 0.4043, 0.6329], ["O", 0.5899, 0.5514, 0.8653], ["O", 0.7955, 0.4734, 0.9546], ["O", 0.0123, 0.1097, 0.5551], ["O", 0.4569, 0.0434, 0.8802], ["O", 0.2819, 0.9623, 0.9506], ["O", 0.3856, 0.8712, 0.6317], ["O", 0.2632, 0.2761, 0.4948], ["O", 0.0454, 0.4078, 0.4981], ["O", 0.7722, 0.0403, 0.936], ["O", 0.1162, 0.4011, 0.8155], ["O", 0.7802, 0.2176, 0.8712], ["Y", 0.9427, 0.7798, 0.8953], ["O", 0.4682, 0.0395, 0.5003], ["Y", 0.731, 0.1676, 0.8022], ["O", 0.0121, 0.0537, 0.6406], ["O", 0.4268, 0.7147, 0.9507], ["O", 0.056, 0.2781, 0.7411], ["Y", 0.2201, 0.0716, 0.6165], ["O", 0.0479, 0.9372, 0.8808], ["Y", 0.4041, 0.8932, 0.5484], ["O", 0.7755, 0.7932, 0.4939], ["Y", 0.708, 0.1852, 0.6987], ["O", 0.4074, 0.4293, 0.799], ["O", 0.1835, 0.9171, 0.5747], ["O", 0.9933, 0.9359, 0.492], ["Y", 0.5414, 0.0118, 0.6354], ["O", 0.8869, 0.865, 0.9749], ["O", 0.6206, 0.6248, 0.9827], ["O", 0.4877, 0.3398, 0.5702], ["O", 0.9903, 0.2909, 0.9538], ["O", 0.7464, 0.7014, 0.6305], ["Y", 0.8234, 0.8958, 0.6534], ["O", 0.4805, 0.4743, 0.5017], ["O", 0.7321, 0.3592, 0.6061], ["Y", 0.6685, 0.6788, 0.7111], ["Y", 0.4684, 0.4045, 0.8698], ["Y", 0.7598, 0.4144, 0.8837], ["O", 0.529, 0.2033, 0.6561], ["O", 0.1731, 0.5432, 0.5799], ["Y", 0.2599, 0.0795, 0.8932], ["O", 0.312, 0.5239, 0.8747], ["O", 0.9132, 0.8, 0.7031], ["Y", 0.3764, 0.5148, 0.5628], ["Y", 0.3373, 0.5633, 0.6918], ["O", 0.9794, 0.5444, 0.7542], ["Y", 0.0657, 0.6776, 0.7174], ["Y", 0.5713, 0.3994, 0.7626], ["Y", 0.4012, 0.203, 0.5386], ["O", 0.8608, 0.9077, 0.5837], ["O", 0.6447, 0.8699, 0.6757], ["Hf", 0.0148, 0.9208, 0.5527], ["O", 0.3735, 0.7008, 0.5746], ["Y", 0.5963, 0.6849, 0.9107], ["O", 0.2781, 0.2166, 0.7661], ["Y", 0.5918, 0.943, 0.7464], ["Y", 0.3315, 0.869, 0.6981], ["Y", 0.1584, 0.8423, 0.8298], ["Y", 0.9148, 0.3982, 0.7186], ["Y", 0.172, 0.3718, 0.8784], ["O", 0.1954, 0.2354, 0.6633], ["O", 0.1528, 0.6177, 0.4744], ["O", 0.5723, 0.7924, 0.8543], ["O", 0.5717, 0.0298, 0.8093], ["Y", 0.9351, 0.1055, 0.886], ["O", 0.7599, 0.3089, 0.7514], ["O", 0.3345, 0.2545, 0.8714], ["O", 0.4024, 0.0653, 0.5842], ["O", 0.629, 0.6235, 0.4669], ["Y", 0.6563, 0.4222, 0.544], ["O", 0.8078, 0.5095, 0.8262], ["Hf", 0.4528, 0.9083, 0.837], ["O", 0.0242, 0.7398, 0.5613], ["O", 0.0339, 0.6908, 0.9552], ["Y", 0.2578, 0.6671, 0.9108], ["O", 0.4847, 0.6862, 0.6877], ["O", 0.5879, 0.8557, 0.5753], ["O", 0.1028, 0.6847, 0.869], ["O", 0.8151, 0.5567, 0.561], ["O", 0.7205, 0.7986, 0.7624], ["O", 0.1329, 0.1231, 0.9787], ["O", 0.5823, 0.2834, 0.8268], ["O", 0.741, 0.076, 0.6402], ["Y", 0.5281, 0.7251, 0.6219], ["O", 0.5396, 0.1999, 0.7483], ["Y", 0.4115, 0.6337, 0.8033], ["Y", 0.6144, 0.1516, 0.9092], ["O", 0.0412, 0.0401, 0.7456], ["Y", 0.5305, 0.3871, 0.6383], ["O", 0.2291, 0.03, 0.6838], ["O", 0.1946, 0.4985, 0.9513], ["O", 0.6003, 0.3388, 0.9131], ["O", 0.9009, 0.761, 0.8248], ["O", 0.7584, 0.0482, 0.7417], ["Y", 0.4245, 0.1767, 0.8102], ["Hf", 0.7915, 0.5233, 0.6277], ["Hf", 0.0647, 0.1395, 0.6955], ["O", 0.775, 0.6899, 0.8972], ["O", 0.1002, 0.1443, 0.4662], ["O", 0.6966, 0.2809, 0.4989], ["O", 0.2275, 0.2363, 0.5725], ["O", 0.2725, 0.0076, 0.8292], ["O", 0.5714, 0.55, 0.5937], ["O", 0.5873, 0.5952, 0.7689], ["O", 0.4353, 0.3955, 0.7064], ["Y", 0.7575, 0.7609, 0.5598], ["O", 0.3118, 0.8114, 0.4925], ["O", 0.5506, 0.1525, 0.973], ["Y", 0.7172, 0.6805, 0.8218], ["Y", 0.2002, 0.7331, 0.6012], ["Y", 0.3825, 0.192, 0.7051], ["O", 0.9834, 0.4607, 0.8885], ["O", 0.1004, 0.1875, 0.8687], ["O", 0.0895, 0.7986, 0.7697]]}, "structure_after_r2scan": {"lattice_angstrom": [[11.361, 0.0, 0.0], [0.0, 11.361, 0.0], [0.0, 0.0, 31.871]], "sites_fractional": [["Ge", 0.0267, 0.0222, 0.4472], ["Ge", 0.239, 0.2295, 0.4417], ["Ge", 0.0759, 0.499, 0.4527], ["Ge", 0.2459, 0.745, 0.4539], ["Ge", 0.5392, 0.0536, 0.4472], ["Ge", 0.6929, 0.22, 0.4502], ["Ge", 0.5211, 0.5199, 0.4503], ["Ge", 0.7261, 0.7353, 0.4473], ["Ge", 0.1409, 0.3729, 0.3965], ["Ge", 0.3817, 0.1198, 0.4002], ["Ge", 0.1316, 0.8757, 0.4042], ["Ge", 0.3773, 0.631, 0.4063], ["Ge", 0.6193, 0.3748, 0.4028], ["Ge", 0.8656, 0.1289, 0.4098], ["Ge", 0.6187, 0.882, 0.4059], ["Ge", 0.8653, 0.632, 0.4023], ["Ge", 0.993, 0.2485, 0.3592], ["Ge", 0.2521, 0.9966, 0.3565], ["Ge", 0.0019, 0.752, 0.3585], ["Ge", 0.2613, 0.5076, 0.3561], ["Ge", 0.4976, 0.2535, 0.3559], ["Ge", 0.7515, 0.0003, 0.3594], ["Ge", 0.4991, 0.7545, 0.3585], ["Ge", 0.7491, 0.497, 0.3574], ["Ge", 0.125, 0.125, 0.3119], ["Ge", 0.375, 0.375, 0.3119], ["Ge", 0.125, 0.625, 0.3119], ["Ge", 0.375, 0.875, 0.3119], ["Ge", 0.625, 0.125, 0.3119], ["Ge", 0.875, 0.375, 0.3119], ["Ge", 0.625, 0.625, 0.3119], ["Ge", 0.875, 0.875, 0.3119], ["Ge", 0.0, 0.0, 0.2673], ["Ge", 0.25, 0.25, 0.2673], ["Ge", 0.0, 0.5, 0.2673], ["Ge", 0.25, 0.75, 0.2673], ["Ge", 0.5, 0.0, 0.2673], ["Ge", 0.75, 0.25, 0.2673], ["Ge", 0.5, 0.5, 0.2673], ["Ge", 0.75, 0.75, 0.2673], ["Ge", 0.125, 0.375, 0.2228], ["Ge", 0.375, 0.125, 0.2228], ["Ge", 0.125, 0.875, 0.2228], ["Ge", 0.375, 0.625, 0.2228], ["Ge", 0.625, 0.375, 0.2228], ["Ge", 0.875, 0.125, 0.2228], ["Ge", 0.625, 0.875, 0.2228], ["Ge", 0.875, 0.625, 0.2228], ["Ge", 0.0, 0.25, 0.1782], ["Ge", 0.25, 0.0, 0.1782], ["Ge", 0.0, 0.75, 0.1782], ["Ge", 0.25, 0.5, 0.1782], ["Ge", 0.5, 0.25, 0.1782], ["Ge", 0.75, 0.0, 0.1782], ["Ge", 0.5, 0.75, 0.1782], ["Ge", 0.75, 0.5, 0.1782], ["Ge", 0.125, 0.125, 0.1337], ["Ge", 0.375, 0.375, 0.1337], ["Ge", 0.125, 0.625, 0.1337], ["Ge", 0.375, 0.875, 0.1337], ["Ge", 0.625, 0.125, 0.1337], ["Ge", 0.875, 0.375, 0.1337], ["Ge", 0.625, 0.625, 0.1337], ["Ge", 0.875, 0.875, 0.1337], ["Ge", 0.0018, 0.9981, 0.0886], ["Ge", 0.2498, 0.2482, 0.0904], ["Ge", 0.9995, 0.5007, 0.0877], ["Ge", 0.2502, 0.7469, 0.0875], ["Ge", 0.5011, 0.9996, 0.0862], ["Ge", 0.7513, 0.2496, 0.086], ["Ge", 0.5038, 0.4951, 0.0884], ["Ge", 0.7432, 0.7568, 0.0873], ["Ge", 0.1277, 0.3699, 0.0443], ["Ge", 0.3671, 0.123, 0.0449], ["Ge", 0.128, 0.8758, 0.0428], ["Ge", 0.3706, 0.6107, 0.0436], ["Ge", 0.6237, 0.3728, 0.0395], ["Ge", 0.8788, 0.1196, 0.0417], ["Ge", 0.6251, 0.8813, 0.0354], ["Ge", 0.8668, 0.6263, 0.0449], ["Ge", 0.0258, 0.2258, 0.9994], ["Ge", 0.2344, 0.0144, 0.9959], ["Ge", 0.982, 0.7649, 0.0027], ["Ge", 0.2745, 0.4606, 0.9961], ["Ge", 0.4796, 0.2533, 0.0001], ["Ge", 0.7852, 0.985, 0.9893], ["Ge", 0.5022, 0.7253, 0.9999], ["Ge", 0.7285, 0.5243, 0.9963], ["Y", 0.0099, 0.5821, 0.8233], ["Y", 0.041, 0.5734, 0.547], ["O", 0.9412, 0.2513, 0.6763], ["O", 0.97, 0.5164, 0.6538], ["O", 0.4965, 0.0316, 0.6967], ["O", 0.0454, 0.358, 0.5815], ["Hf", 0.1248, 0.2686, 0.5343], ["Y", 0.928, 0.9124, 0.7646], ["O", 0.9448, 0.0987, 0.8177], ["O", 0.3303, 0.7983, 0.8529], ["O", 0.3787, 0.4907, 0.6316], ["O", 0.7066, 0.518, 0.678], ["O", 0.9303, 0.5508, 0.4452], ["O", 0.2394, 0.7408, 0.6724], ["Y", 0.0006, 0.4932, 0.9501], ["O", 0.1831, 0.4958, 0.6979], ["Y", 0.9214, 0.1994, 0.61], ["Y", 0.2562, 0.4184, 0.7614], ["O", 0.3779, 0.3572, 0.9752], ["O", 0.4437, 0.8832, 0.7691], ["O", 0.3065, 0.6154, 0.7594], ["Y", 0.1268, 0.1629, 0.796], ["Y", 0.1786, 0.4238, 0.6338], ["O", 0.6186, 0.5606, 0.869], ["O", 0.8055, 0.5006, 0.9492], ["O", 0.0316, 0.1295, 0.5523], ["O", 0.4707, 0.0569, 0.8757], ["O", 0.2831, 0.9673, 0.9475], ["O", 0.4059, 0.8964, 0.6301], ["O", 0.2826, 0.2806, 0.4917], ["O", 0.0632, 0.4189, 0.5004], ["O", 0.7752, 0.0494, 0.9395], ["O", 0.149, 0.4359, 0.8162], ["O", 0.8007, 0.2232, 0.8716], ["Y", 0.9502, 0.8021, 0.8989], ["O", 0.4796, 0.0504, 0.4987], ["Y", 0.7638, 0.1821, 0.8014], ["O", 0.0569, 0.0767, 0.6373], ["O", 0.4358, 0.741, 0.9499], ["O", 0.0946, 0.2894, 0.7425], ["Y", 0.2626, 0.089, 0.6175], ["O", 0.0543, 0.9574, 0.8852], ["Y", 0.4255, 0.9104, 0.5475], ["O", 0.7829, 0.7932, 0.4927], ["Y", 0.7454, 0.2046, 0.6979], ["O", 0.4357, 0.4374, 0.8026], ["O", 0.2177, 0.9424, 0.5728], ["O", 0.0125, 0.9393, 0.4932], ["Y", 0.5775, 0.0348, 0.633], ["O", 0.89, 0.8701, 0.9751], ["O", 0.6228, 0.6331, 0.9785], ["O", 0.5196, 0.3596, 0.5725], ["O", 0.9824, 0.2937, 0.9527], ["O", 0.7743, 0.7204, 0.6289], ["Y", 0.848, 0.9051, 0.6522], ["O", 0.4841, 0.4706, 0.501], ["O", 0.7597, 0.3807, 0.6051], ["Y", 0.6839, 0.6978, 0.7123], ["Y", 0.4903, 0.4174, 0.8739], ["Y", 0.7732, 0.4215, 0.8806], ["O", 0.5729, 0.2268, 0.6586], ["O", 0.2046, 0.5648, 0.5813], ["Y", 0.2851, 0.0971, 0.8933], ["O", 0.3466, 0.5525, 0.8755], ["O", 0.9408, 0.8181, 0.7024], ["Y", 0.4044, 0.5349, 0.5642], ["Y", 0.3639, 0.5824, 0.6942], ["O", 0.9904, 0.5699, 0.755], ["Y", 0.09, 0.694, 0.7177], ["Y", 0.602, 0.416, 0.7636], ["Y", 0.4361, 0.2257, 0.5362], ["O", 0.8907, 0.923, 0.5828], ["O", 0.6681, 0.8823, 0.6752], ["Hf", 0.0442, 0.9416, 0.5534], ["O", 0.4019, 0.7235, 0.574], ["Y", 0.6006, 0.7077, 0.908], ["O", 0.3157, 0.2259, 0.767], ["Y", 0.618, 0.9674, 0.7456], ["Y", 0.3608, 0.8891, 0.6991], ["Y", 0.1535, 0.862, 0.8315], ["Y", 0.9589, 0.4125, 0.7195], ["Y", 0.1945, 0.3929, 0.8775], ["O", 0.2322, 0.256, 0.6628], ["O", 0.1484, 0.6268, 0.4765], ["O", 0.559, 0.7864, 0.8447], ["O", 0.5973, 0.0438, 0.8096], ["Y", 0.9626, 0.1293, 0.8875], ["O", 0.7938, 0.3301, 0.7501], ["O", 0.3577, 0.274, 0.8716], ["O", 0.4416, 0.0877, 0.583], ["O", 0.6396, 0.6137, 0.4677], ["Y", 0.6802, 0.4401, 0.5437], ["O", 0.8288, 0.5359, 0.8286], ["Hf", 0.4552, 0.9239, 0.8308], ["O", 0.06, 0.7614, 0.5648], ["O", 0.0337, 0.694, 0.9566], ["Y", 0.2707, 0.6929, 0.9095], ["O", 0.5025, 0.7139, 0.6883], ["O", 0.6125, 0.8778, 0.576], ["O", 0.1099, 0.7033, 0.8722], ["O", 0.8472, 0.5789, 0.5619], ["O", 0.7419, 0.8197, 0.7628], ["O", 0.1311, 0.1252, 0.9775], ["O", 0.6189, 0.31, 0.8283], ["O", 0.7756, 0.0907, 0.6397], ["Y", 0.5521, 0.7478, 0.622], ["O", 0.5744, 0.2148, 0.7499], ["Y", 0.4314, 0.6378, 0.8088], ["Y", 0.6309, 0.1565, 0.9074], ["O", 0.0665, 0.0516, 0.7436], ["Y", 0.5619, 0.4093, 0.64], ["O", 0.2588, 0.0487, 0.6868], ["O", 0.2052, 0.5054, 0.9482], ["O", 0.6196, 0.3421, 0.9158], ["O", 0.9266, 0.7865, 0.826], ["O", 0.7882, 0.0644, 0.7418], ["Y", 0.4606, 0.2003, 0.8116], ["Hf", 0.8176, 0.5423, 0.6272], ["Hf", 0.1024, 0.1521, 0.6945], ["O", 0.7694, 0.7575, 0.8926], ["O", 0.1167, 0.1473, 0.4653], ["O", 0.6904, 0.2813, 0.5012], ["O", 0.2625, 0.2495, 0.5716], ["O", 0.2754, 0.0266, 0.828], ["O", 0.5967, 0.5752, 0.5888], ["O", 0.6072, 0.6121, 0.7707], ["O", 0.4614, 0.4131, 0.7103], ["Y", 0.7814, 0.779, 0.559], ["O", 0.3214, 0.8151, 0.4934], ["O", 0.5291, 0.1503, 0.9648], ["Y", 0.7391, 0.7058, 0.8216], ["Y", 0.2317, 0.7584, 0.6035], ["Y", 0.4174, 0.209, 0.7057], ["O", 0.0009, 0.4661, 0.887], ["O", 0.1286, 0.2092, 0.8699], ["O", 0.1086, 0.8128, 0.7694]]}, "definitions": "The barrier for holes is the channel's valence edge less the insulator's, and that for electrons is the insulator's conduction edge less the channel's. By our own rule, the glass's valence edge passes over one filled level for every 20 anions, which in oxides usually puts it 0.2 to 0.7 eV under the highest, and with nitrogen can put it further. Its conduction edge passes over up to as many empty levels that are spread over fewer than ten atoms.", "run_times": ["r²SCAN and HSE06 on the channel's crystal in our DFT code (8 atoms): 44 s on 16 vCPUs (Intel Xeon).", "melt, quench and vibrations of the glass with PET-MAD, 6 runs (102 atoms): 1,525 to 1,653 s each on 4 vCPUs (AMD EPYC).", "r²SCAN relaxation of the glass in our DFT code, 6 runs (102 atoms): 103 to 610 s each on 16 vCPUs (AMD EPYC, Intel Xeon).", "levels of the glass in our DFT code, once with HSE06 and twice with dielectric-dependent PBE0, 6 runs (102 atoms): 237 to 523 s each on 16 vCPUs (AMD EPYC).", "melt and quench of the insulator on the channel with PET-MAD, 4 runs (224 atoms): 801 to 3,986 s each on 16 vCPUs (AMD EPYC, Intel Xeon).", "r²SCAN dynamics of the stack in our DFT code, 156 runs (224 atoms): 740 to 5,703 s each on 16 vCPUs (AMD EPYC, Intel Xeon).", "r²SCAN relaxation of the stack in our DFT code, 8 runs (224 atoms): 270 to 1,154 s each on 16 vCPUs (AMD EPYC, Intel Xeon)."]}